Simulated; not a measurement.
{"formula": "Mg2Ti3O8", "space_group": "C2/m", "property": "electronic permittivity and Born charges", "method": {"name": "HSE06 perturbation theory, with the ions held, on the structure from r²SCAN", "program": "dft", "known_error": "In our tests of HSE06 on 19 crystals without moments, the electronic permittivity was typically 2% from the measured one, and at worst 35% too low."}, "notes": ["The indices and the reflectance, at normal incidence, hold well below the gap and above the vibrations, and the polarisability is by Clausius and Mossotti's relation. A single permittivity is a mean over directions, and the single index and the reflectance follow from the mean electronic permittivity. The principal indices are listed lowest first, and the birefringence is their spread.", "Tensors have x along a and y in the plane of a and b, and a Born tensor is that of the atom at its site's listed position, with a row for each direction of the field. An element's sites are numbered in the structure's order.", "The structure's stability wasn't tested in HSE06.", "The remaining notes are on the crystal's structure and ground state.", "The gap in r²SCAN is typically 20 to 30% too narrow, by our tests."], "structure": {"cell": {"a": 10.329, "b": 5.924, "c": 4.931, "beta": 110.89}, "sites": [["Mg", "4i", 0.2763, 0, 0.8487], ["Ti", "2a", 0, 0, 0], ["Ti", "4h", 0, 0.267, 0.5], ["O", "4i", 0.1077, 0, 0.4168], ["O", "4i", 0.3946, 0, 0.5806], ["O", "8j", 0.1152, 0.2255, 0.9042]], "relaxed_in": "r²SCAN", "starting_structure": "a calculated one from the Alexandria database"}, "values": {"electronic_permittivity": 4.22, "refractive_index": 2.05, "principal_refractive_indices": [1.835, 2.145, 2.163], "birefringence": 0.328, "reflectance_below_the_gap": 0.119, "electronic_polarisability_Å3_per_formula_unit": 17.4, "electronic_permittivity_tensor": [[3.49, 0, -0.37], [0, 4.68, 0], [-0.37, 0, 4.48]], "born_charges_e": [{"site": "Mg", "mean": 2.42, "tensor": [[2.92, 0, 0.27], [0, 2.06, 0], [0.4, 0, 2.29]]}, {"site": "Ti1", "mean": 5.1, "tensor": [[4.14, 0, -1.71], [0, 4.97, 0], [-2.54, 0, 6.18]]}, {"site": "Ti2", "mean": 4.75, "tensor": [[2.57, 0, -0.56], [0, 6.53, 0], [-0.27, 0, 5.15]]}, {"site": "O1", "mean": -2.52, "tensor": [[-1.64, 0, 0.29], [0, -2.78, 0], [0.38, 0, -3.12]]}, {"site": "O2", "mean": -2.36, "tensor": [[-1.98, 0, 0.5], [0, -3.75, 0], [0.47, 0, -1.35]]}, {"site": "O3", "mean": -2.42, "tensor": [[-1.97, -0.58, 0.18], [-0.67, -2.27, 0.58], [0.15, 0.48, -3.03]]}]}, "ground_state": {"method": "r²SCAN", "program": "dft", "energy_above_hull_meV_per_atom": 62, "magnetic_order": "none"}, "notes_on_the_results": {"notes": ["The remaining notes are on the crystal's structure and ground state.", "Another structure of this formula, one from the Materials Project in space group P6_3mc, lies 14 meV per atom below the crystal."]}, "run_times": {"this_property": ["HSE06 single point (13 atoms, 24 k-points): 9 s on 16 vCPUs (AMD EPYC).", "HSE06 DFPT permittivity and Born charges with their ground state (13 atoms, 24 k-points, further k-points of its own for the field's response): 39 s on 16 vCPUs (AMD EPYC).", "Together these used 13 vCPU-minutes."]}}